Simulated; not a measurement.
{"formula": "Cu2ScInO4", "space_group": "P-3m1", "property": "doping limits", "method": {"name": "r²SCAN supercells of the charged native defects, at one k-point, corrected for their size, and set against HSE06's band edges", "program": "VASP 6.6.1, with our DFT code for the band edges and the permittivity, and pydefect 0.10.1 for the correction", "known_error": "Where two crystals' limits differed by 0.75 eV or more, the one with the lower value had reached the higher measured carrier density in 26 of 26 p-type pairs, mostly against three oxides, and 36 of 47 n-type ones, and in wide gaps the limits can be too hopeful by 0.7 eV or more."}, "notes": ["The limits are from vacancies of Cu, Sc, In and O; interstitial Cu, Sc, In and O; the antisites O on Cu, O on Sc, O on In, Cu on O, Sc on O, Sc on Cu, In on O, In on Cu, Cu on Sc, Cu on In and In on Sc. Net charges are in brackets, with any spin. With its electrons paired, each is taken at its usual charges, or, if it has none, at growing charges of both signs, up to one that is too great for it, and beyond 4 only as far as its ions' full charges lead. Unpaired electrons are tried where one of those states has a level for them. A listed state needn't be the defect's stable one anywhere in the gap, and at a high charge may include carriers that the host traps beside it. The supercell has 72 atoms, and its images lie 9.8 Å apart. There, at one mean-value k-point, away from Γ, VASP relaxed 130 defect structures with PBEsol, and then, with r²SCAN, each defect's best at each charge that it held. A relaxation stops, often at its first step in the second functional, once it is predicted to gain under 4 meV more in the first or 8 meV in the second, and that gain is counted. One that runs out of steps may have up to 50 meV left. The size correction (after Kumagai and Oba) uses a static permittivity of 7.3 to 12.2 by axis.", "A limit is the Fermi level at which the first of these native defects costs nothing, and says nothing of whether a dopant dissolves or is shallow.", "The remaining notes are on the crystal's structure and ground state.", "r²SCAN binds monovalent Cu in oxides too weakly against divalent Cu and the metal, by about 0.1 eV for each Cu atom in our test against measurement. So it makes Cu₂O unstable against CuO and Cu, though the real one is stable.", "r²SCAN puts Cu's and Ag's filled d levels too high, so such a compound's gap is typically 0.8 to 1.5 eV too narrow, and can close."], "caution": "Some of these results are doubtful; see the notes after them.", "values": {"host_band_gap_eV": 2.11, "p_type_limit_above_valence_band_eV": -0.26, "n_type_limit_below_conduction_band_eV": 0.38, "growth_for_these_limits": "the only one that competing phases leave"}, "structure": {"cell": {"a": 3.26, "c": 11.46}, "sites": [["Cu", "2d", "1/3", "2/3", 0.2455], ["Sc", "1a", 0, 0, 0], ["In", "1b", 0, 0, 0.5], ["O", "2d", "1/3", "2/3", 0.0871], ["O", "2d", "1/3", "2/3", 0.4056]], "relaxed_in": "r²SCAN", "starting_structure": "a calculated one from the Open Quantum Materials Database"}, "ground_state": {"method": "r²SCAN", "program": "our DFT code", "energy_above_hull_meV_per_atom": 19, "magnetic_order": "none"}, "notes_on_the_results": {"notes": ["Aligned by the mean electrostatic potential, HSE06's valence-band top lies 0.74 eV below r²SCAN's, and its conduction-band bottom 0.28 eV above r²SCAN's, whose gap is 1.09 eV with the supercell's settings. The chemical potentials are bounded by the crystal's competing phases, calculated in our DFT code with r²SCAN at 0 K, and by O₂ at 1000 K and 1 bar, with free energies from CODATA and the NIST-JANAF tables. Any lower form of its own formula is ignored. These energies put the crystal 19 meV per atom above its competing phases of other formulas, which is within the functional's error, so it is taken as level with them, which narrows the chemical potentials' range or fixes them.", "p-type limit: −0.26 eV, counted from the valence-band top into the gap, and so inside the band. Only with the Fermi level there would In on Cu (2+) cost nothing. By HSE06's edges that is too near the edge to tell whether p-type doping is hindered. This is with chemical potentials, counted from the elements at 0 K, of 0.00 eV for Cu, −7.33 eV for Sc, −2.31 eV for In and −1.54 eV for O, in equilibrium with elemental Cu, solid CuO from the Materials Project, solid In₂O₃ from the Materials Project and solid Sc₂O₃ from the Materials Project.", "In that growth, with the Fermi level at the valence-band top, the formation energies, in the order in which the donors would pin it, are 0.52 eV for In on Cu (2+), 0.48 eV for interstitial Cu (+), 1.91 eV for interstitial In (3+), 2.26 eV for interstitial Sc (3+), 1.71 eV for Sc on Cu (2+), 2.61 eV for Cu on O (3+), 4.85 eV for Sc on O (5+), 2.92 eV for In on O (3+), 2.16 eV for interstitial In (2+, spin 1/2), 2.24 eV for the O vacancy (2+), 3.78 eV for Sc on O (3+), 5.11 eV for Sc on O (4+, spin 1/2), 1.41 eV for In on Cu (+, spin 1/2), 3.06 eV for Cu on O (2+, spin 1/2), 3.94 eV for In on O (2+, spin 1/2), 2.53 eV for Cu on O (+), 2.90 eV for the O vacancy (+, spin 1/2), 2.97 eV for interstitial In (+) and 5.25 eV for In on O (+). Where a defect costs more at a greater charge, by these energies it never takes that charge with the Fermi level in the gap. For Sc on O (+) there is only a rough estimate from PBEsol, by which it would pin the Fermi level later. In on Cu (2+) has 2 O at 2.03 Å, where Cu had 2 O at 1.82 Å, and lies 0.9 Å off the site.", "n-type limit: 0.38 eV, counted from the conduction-band bottom into the gap. With the Fermi level there, Cu on In (−, spin 1/2) costs nothing. This is in the same growth.", "In that growth, with the Fermi level at the conduction-band bottom, the formation energies, in the order in which the acceptors would pin it, are −0.38 eV for Cu on In (−, spin 1/2), −0.04 eV for Cu on Sc (−, spin 1/2), −0.03 eV for the Cu vacancy (−), 0.09 eV for Cu on In (2−), 0.78 eV for the In vacancy (3−), 0.94 eV for the Sc vacancy (3−), 1.37 eV for O on Cu (3−), 0.91 eV for interstitial O (2−), 1.03 eV for O on Cu (2−, spin 1/2), 0.57 eV for interstitial O (−, spin 1/2), 4.04 eV for O on Sc (3−), 4.39 eV for O on In (3−), 6.18 eV for Cu on O (3−), 4.35 eV for O on In (2−, spin 1/2), 5.20 eV for O on Sc (2−, spin 1/2), 8.45 eV for In on O (3−), 3.07 eV for O on Cu (−), 7.85 eV for In on O (2−, spin 1/2), 4.58 eV for Cu on O (−), 6.96 eV for O on Sc (−), 6.98 eV for O on In (−) and 7.59 eV for In on O (−). Where a defect costs more at a greater charge, by these energies it never takes that charge with the Fermi level in the gap. For Cu on Sc (2−) there is only a rough estimate from PBEsol, by which it would pin the Fermi level later. Cu on In (−, spin 1/2) has 6 O at 2.03 to 2.28 Å, where In had 6 O at 2.17 Å.", "O on Cu (+), O on Sc (+), O on In (+), O on In (3+), O on In (2+), In on O (5+), In on O (4+), the Sc vacancy (2−) and the In vacancy (2−) are left out, since each doesn't hold that charge here, and takes electrons from the valence band or from distant atoms. O on Sc (5−), O on Sc (4−), O on In (5−), O on In (4−), Cu on O (2−), Sc on O (−), In on Sc (2−) and In on Sc (−) are left out, since each doesn't hold that charge here, and gives electrons to the conduction band or to distant atoms. Whether a defect holds a charge was tested only in PBEsol or r²SCAN, so a state that is left out might be held with the Fermi level between r²SCAN's band edge and HSE06's. The p-type limit lies beyond r²SCAN's own band edge, so such a state could pin the Fermi level sooner. A hole or an electron in a wide orbital that is made of a band's own states is taken to move with that band's edge from r²SCAN to HSE06. The formation energies above include that change, which is 1.48 eV for O on Sc (−), 0.74 eV for O on Sc (2−, spin 1/2), 1.48 eV for O on In (−) and 0.56 eV for In on O (−)."]}, "run_times": {"this_property": ["Our DFT code, r²SCAN single point (8 atoms, 98 k-points): 5 s on 4 vCPUs (Intel Xeon).", "Our DFT code, HSE06 single point with band energies (8 atoms, 192 k-points, bands at 4 k-points): 53 s on 16 vCPUs (Intel Xeon).", "Our DFT code, r²SCAN single point with band energies (8 atoms, 225 k-points, bands at 4 k-points): 4 s on 4 vCPUs (Intel Xeon).", "Our DFT code, r²SCAN DFPT Γ-point phonons, permittivity and Born charges with their ground state (8 atoms, 192 k-points, further k-points of its own for the field's response): 23 s on 16 vCPUs (AMD EPYC).", "pydefect, finite-size charge corrections, 177 runs: 2 to 4 s each on 4 vCPUs, summing to 6.9 min.", "Its runs, timed or not, include those on the perfect crystal, and any on an element, but not those behind its hull of competing phases."]}}